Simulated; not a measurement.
{"formula": "LiO3", "space_group": "Imm2", "property": "surface energy and band edges", "of": {"face": "(1 3 0)", "termination": "O, with LiO at 0.96 Å beneath it as cut"}, "method": {"name": "r²SCAN on a slab, with HSE06 for the band edges that are marked so", "program": "dft", "known_error": "Magnets with a gap are untested, and on ten faces of other crystals ionisation energies were on average 0.8 eV too low in r²SCAN and 0.4 eV off in HSE06, and up to 1.7 and 1.1 too low."}, "notes": ["The slab was started in the crystal's magnetic order, and no other was tried at the face.", "The band edges are the crystal's own, and leave out the face's states in the gap.", "The cut isn't flat, but goes round some atoms.", "The cut breaks 22.2 Li–O (2.14 Å) bonds per nm², for the two new faces together.", "The slab's atoms weren't shaken in DFT, so any distortion that orders the orbitals at the face may have been missed. In our tests with a U on six faces whose ions have a choice of orbitals, shaking lowered two surface energies, by 12 and 23%.", "The slab is bare and stoichiometric. A learned potential (PET-OMat) chose its cut and starting positions, from which r²SCAN relaxed it, with its middle held. A reconstruction may have been missed.", "The remaining notes are on the crystal's structure and ground state.", "r²SCAN can choose the wrong magnetic order, or give one to a crystal that really has none."], "caution": "Some of these results are doubtful; see the notes after them.", "values": {"surface_energy_J_per_m2": 0.35, "ionisation_energy_eV": 6.97, "electron_affinity_eV": 5.51, "ionisation_energy_hse06_eV": 8.06, "electron_affinity_hse06_eV": 4.88, "gap_at_face_eV": 1.22, "filled_surface_states_above_valence_top_eV": 0.23, "tensile_surface_stress_averaged_over_directions_N_per_m": -0.2, "outer_atoms_move_out_from_slab_middle_A": {"O": -0.1}}, "structure": {"cell": {"a": 2.898, "b": 4.953, "c": 5.413}, "sites": [["Li", "2a", 0, 0, 0], ["O", "2a", 0, 0, 0.5024], ["O", "4d", 0, 0.2231, 0.6422]], "relaxed_in": "r²SCAN", "starting_structure": "a calculated one from the Open Quantum Materials Database", "slab": {"atoms": 48, "thickness_A": 17.2, "surface_cell": {"a": 5.41, "b": 5.69, "gamma": 61.6}}}, "ground_state": {"method": "r²SCAN", "program": "dft", "energy_above_hull_meV_per_atom": 118, "magnetic_order": "antiferromagnetic"}, "notes_on_the_results": {"notes": ["Another cut of this face, which the learned potential puts about as low or lower, wasn't calculated to the end or failed a check.", "The remaining notes are on the crystal's structure and ground state.", "Where a spin is spread over several atoms, as here, the gap in r²SCAN was typically about half of HSE06's in our tests."]}, "run_times": {"this_property": ["The learned potential PET-OMat, first guess at the structure, which DFT may not use (8 atoms): 9 s on 4 vCPUs (AMD EPYC).", "The learned potential PET-OMat, screening and relaxations of candidate slabs, 4 runs (at most 96 atoms): from 67 s (1 face) to 4.2 min (12 faces) on 16 vCPUs, summing to 10 min.", "r²SCAN relaxation in a fixed cell, 4 runs (spin-polarised, cell with vacuum): from 17 s (24 atoms, 25 k-points, 5 steps) to 32 s (32 atoms, 25 k-points, 5 steps) on 16 vCPUs (AMD EPYC), summing to 97 s.", "r²SCAN single point, 16 runs (spin-polarised): from 9 s (24 atoms, 16 k-points, cell with vacuum) to 11 min (96 atoms, 60 k-points, cell with vacuum) on 16 vCPUs (AMD EPYC), summing to 22 min.", "r²SCAN single point, 4 runs (8 atoms, spin-polarised): from 9 s (180 k-points) to 11 s (144 k-points) on 4 vCPUs (AMD EPYC), summing to 40 s.", "r²SCAN single point with band energies, 2 runs (spin-polarised, cell with vacuum): 47 s (32 atoms, 36 k-points, bands at 56 k-points) and 59 s (48 atoms, 16 k-points, bands at 38 k-points) on 16 vCPUs (AMD EPYC).", "r²SCAN single point with band energies (8 atoms, 96 k-points, bands at 1 k-point, spin-polarised): 7 s on 4 vCPUs (AMD EPYC).", "HSE06 single point with band energies (8 atoms, 96 k-points, bands at 4 k-points, spin-polarised): 15 s on 16 vCPUs (AMD EPYC).", "HSE06 single point, 2 runs (spin-polarised, cell with vacuum): 51 s (32 atoms, 9 k-points) and 54 s (24 atoms, 16 k-points) on 16 vCPUs (AMD EPYC).", "Together these used 10 vCPU-hours.", "These runs were for 5 cuts of its faces together."]}}